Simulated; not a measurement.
{"formula": "CaCuN", "space_group": "P4/mmm", "property": "orbital make-up of the electronic states", "method": {"name": "r²SCAN, with Löwdin's projections of the states", "program": "our DFT code", "known_error": "In our tests on 61 crystals, our DFT code and VASP agreed within 0.05 eV on a centre and 1 point on a share nine times in ten, but another choice of orbitals often changes a share by 10 to 60% of itself, and typically moves a centre by 0.1 eV, or by 0.3 for an early metal's d and 0.7 for a metal's p."}, "notes": ["Our DFT code projects the states on free atoms' orbitals, made orthogonal by Löwdin's method, and our own script averages over energy, so counts and shares are approximate.", "A shell's centre is the mean energy of the middle 80% of its filled states, over all its element's atoms, and its marks are the means around their 10% and 90% points. Its count includes its share of the bonds, so a formally empty shell has one too.", "What a shell has below the lowest energy that is counted, as in the 2s bands of N, O and F, is left out, so its count can be short.", "Energies are from the Fermi level, and states are counted down to −12 eV. A shell may have gaps between its marks, so its centre is a mean and needn't be a level. Weight in a distant band can pull a mark far out, and the centre too.", "Densities of states are of both spins, and are converged to about 5%, except beside narrow peaks and in dips. Those at the Fermi level are averaged over about 0.1 eV, so beside a steep edge they take in its tail.", "The rest of the states lies in shells that aren't named, such as most elements' outer s, or in no orbital, as between the atoms. Most metals' empty p shells aren't projected on, so their neighbours' counts and shares take in part of that weight.", "The empty d shell of Ca is projected on for the shares, and not for the counts.", "The d shell of Ca is wide enough to take in part of the neighbours' states, so its weight at the Fermi level can be too high."], "caution": "The crystal's structure or ground state is in some doubt; see the notes after the results.", "structure": {"cell": {"a": 3.54, "c": 3.662}, "sites": [["Ca", "1a", 0, 0, 0], ["Cu", "1d", 0.5, 0.5, 0.5], ["N", "1c", 0.5, 0.5, 0]], "relaxed_in": "r²SCAN", "starting_structure": "a calculated one from the Alexandria database"}, "values": {"filled_shells": {"Cu 3d": {"electrons_per_atom": 9.5, "centre_eV": -3.55, "lower_mark_eV": -4.8, "upper_mark_eV": -2.0}, "N 2p": {"electrons_per_atom": 4.8, "centre_eV": -3.26, "lower_mark_eV": -5.8, "upper_mark_eV": -0.8}}, "states_at_the_fermi_level_per_eV_per_atom": 0.15, "mean_states_per_eV_per_atom_in_ranges_from_the_fermi_level": {"−1.5 to 0 eV": 0.42, "−0.3 to 0 eV": 0.15, "0 to 0.3 eV": 0.14, "0 to 1.5 eV": 0.32}, "shares_at_the_fermi_level_percent": {"N 2p": 36, "Cu 3d": 25, "Ca 3d": 22, "the rest": 17}, "states_at_the_fermi_level_per_eV_per_atom_of_its_element": {"Ca 3d": 0.1, "Cu 3d": 0.11, "N 2p": 0.16}}, "ground_state": {"method": "r²SCAN", "program": "our DFT code", "energy_above_hull_meV_per_atom": 89, "magnetic_order": "none"}, "notes_on_the_results": {"notes": ["Within 1.5 eV of the Fermi level the density of states, per eV and atom and averaged over about 0.1 eV, is highest (0.56) at −0.90 eV. Within 1.5 eV of the Fermi level it is lowest (0.13) at −0.05 eV.", "The remaining notes are on the crystal's structure and ground state.", "The crystal lies 89 meV per atom above another structure of this formula, one from Alexandria in space group P4_2/mmc.", "The ground state's bands, in r²SCAN, touch or overlap only slightly, and that functional can close a real gap."]}, "run_times": {"this_property": ["Our DFT code, r²SCAN single point with density of states, 2 runs (3 atoms, 10×10×10 k-mesh, 6,498-point k-mesh for the density of states): 19 to 22 s each on 4 vCPUs (Intel Xeon).", "Of these, the runs added for the analysis of the shells (methods run: r²SCAN) used 88 vCPU-seconds.", "Of these, the runs added for the analysis of the Fermi level (methods run: r²SCAN) used 76 vCPU-seconds.", "A calculation may also rest on runs that weren't added for it."]}}